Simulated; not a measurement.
{"material": "amorphous SiO₂/largely crystalline HfO₂ with an oxide layer of 75% Hg and 25% Ta", "family": "dipole layers between amorphous silica and largely crystalline hafnia", "design": {"dopant": "Hg", "codopant": "Ta", "share": 25}, "added_cations_1e14_per_cm2": {"Hg": 5.44, "Ta": 1.81}, "method": "Learned potentials made this structure. NEP89 quenched the two films, and PET-MAD relaxed them, and then, with every mass set to 25 u, melted the middle of the stack at 5000 K, held it at 3200 K for 4.5 ps, cooled it to 1400 K in 9 ps and then to 100 K, and relaxed it. r²SCAN at 500 eV (PAW, Γ point, dipole correction) then relaxed it for up to 12 steps, towards 0.12 eV/Å. Atoms tagged 0 stayed where the potentials put them, and those tagged 2 moved as one body. The undoped stacks' and crystalline oxides' values were calculated beforehand in the DFT code, with the same PAW files. A threshold shift is the vacuum step of a blank, which is the same stack with a layer of HfO₂, less this stack's.", "check_against_measurements": "This method missed its check: for six elements, differences between mean shifts were 0.32 V off, where 0.25 was allowed and predicting no change gives 0.44. That supports a large change's direction, and not its size. The other quantities are unchecked. No measured shift was compared for Hg.", "limits": "There is no silicon channel, gate metal or fixed charge, and the layer was put at the interface by hand. The potentials have no explicit long-range electrostatics. PET-MAD's energies favour large dipoles more than r²SCAN's do, so it probably exaggerates differences between layers. The slab's free faces can set its gap. The melt's height is fixed by an assumed volume for each oxide, which the added thickness mostly repeats.", "note": "This is one small glass. Its step scatters from glass to glass by 0.6 to 1.2 V, depending on the layer, so only the mean of many is a prediction. A state's shares are as the DFT code divides it among the atoms, and another division would give other shares.", "zero_of_the_shifts": "The blank only adds HfO₂ to HfO₂, which should shift nothing, yet its vacuum step lies 0.26 ± 0.05 V from that of the stack with no layer, for an unknown cause. So the zero of these shifts is unsure by about that much, and those from the blank were mostly more negative than the measured ones.", "r2SCAN": {"vacuum_step_hafnia_less_silica_eV": -0.964, "slab_gap_eV": 1.833, "highest_filled_state_shares": {"Si": 0.0, "O": 0.94, "Hf": 0.06, "Hg": 0.0, "Ta": 0.0}, "lowest_empty_state_shares": {"Si": 0.02, "O": 0.5, "Hf": 0.02, "Hg": 0.46, "Ta": 0.01}, "threshold_shift_V": -0.197, "largest_force_left_eV_per_angstrom": 0.076, "dopants": {"Hg": {"effective_coordination_number": 2.43, "oxygen_bond_angstrom": 2.077, "share_of_its_oxygens_on_Si": 0.58, "share_of_its_oxygens_on_Hf": 0.33}, "Ta": {"effective_coordination_number": 5.0, "oxygen_bond_angstrom": 1.932, "share_of_its_oxygens_on_Si": 0.36, "share_of_its_oxygens_on_Hf": 0.64}}, "Si_O_Si_bridges": 42, "oxygens_on_one_Si": 12, "O_O_bonds": 0}, "structure_from_the_learned_potentials": {"cell_angstrom": [10.5, 10.5, 29.0], "elements": "Si Si O O Si O Si O Si Si O O O O O O Si O O Si O O Si O O O O O Si O O O O Si O O Si Si O O Si O Si Si O O Si Si O O O O O O Si O O O O O O O Si O O Si O Si Si O O Si O O O O O O Hf O Hf O O O Hf O O O O O O O Hf O O Hf O O O Hf O Hf Hf Hf Hf O Hf O Hf Hf O Hf O O O O O Hf O O Hf Hf O O Hf Hf O O O O O O O O O Hf Hf O O O Hf O Hf Hf O O Hg O Hg O O O Hg O Hg O O O Ta O Hg Ta Hg", "tags": "0101000011100001110111100100111111100110000111000101011000111001111011102221111221112111112212221111212212212112212121122121211112111222112111121111111111111111111", "positions_angstrom": [[4.026, 0.804, 5.985], [0.004, 3.105, 10.691], [7.85, 9.579, 5.138], [7.886, 6.758, 9.608], [6.425, 9.243, 5.896], [7.815, 1.216, 8.352], [9.622, 6.257, 5.814], [5.628, 2.714, 8.632], [5.258, 7.998, 11.057], [2.838, 2.627, 10.383], [0.583, 5.946, 11.874], [0.784, 2.546, 5.294], [5.471, 4.987, 5.345], [0.204, 5.222, 5.113], [9.85, 6.064, 7.432], [5.441, 7.599, 9.474], [7.02, 2.214, 9.378], [2.1, 10.169, 9.678], [6.724, 6.075, 7.406], [6.449, 6.423, 8.942], [10.486, 4.168, 9.46], [3.629, 3.983, 10.027], [10.049, 5.112, 12.792], [9.876, 7.841, 5.467], [8.093, 5.905, 5.304], [9.562, 9.567, 13.61], [2.8, 4.302, 5.233], [1.184, 4.244, 7.306], [4.262, 6.538, 13.569], [6.488, 1.372, 10.67], [0.986, 6.515, 9.308], [2.305, 2.072, 8.96], [3.772, 1.682, 14.114], [4.775, 4.048, 8.899], [5.774, 5.12, 9.578], [3.598, 0.368, 7.518], [8.024, 10.09, 8.262], [0.633, 7.136, 10.795], [5.515, 0.189, 12.675], [4.524, 2.376, 5.828], [1.084, 0.961, 5.597], [5.212, 10.276, 5.512], [9.383, 9.387, 5.708], [8.15, 8.069, 10.517], [9.756, 3.686, 12.043], [2.266, 10.437, 12.576], [1.238, 4.073, 5.694], [2.177, 0.593, 8.307], [4.113, 4.438, 7.486], [3.971, 1.187, 17.481], [6.049, 7.687, 5.498], [4.672, 6.809, 12.008], [2.629, 0.649, 5.116], [8.18, 9.477, 9.728], [5.373, 1.54, 11.835], [6.734, 9.429, 7.498], [9.28, 9.691, 7.314], [1.032, 0.646, 7.184], [7.892, 3.444, 9.899], [1.55, 2.98, 11.271], [4.164, 9.19, 11.064], [10.432, 10.447, 5.015], [4.257, 4.004, 5.928], [1.15, 4.051, 17.237], [2.699, 6.739, 13.902], [2.59, 9.59, 11.163], [9.68, 7.913, 11.019], [0.467, 5.274, 8.326], [2.444, 0.709, 14.096], [6.859, 8.222, 11.548], [1.733, 8.214, 11.252], [6.55, 6.152, 5.811], [5.472, 9.709, 23.173], [7.938, 8.29, 21.83], [2.923, 9.832, 23.286], [9.282, 6.356, 19.494], [7.512, 6.819, 15.886], [0.196, 1.147, 21.238], [5.187, 5.008, 19.177], [10.446, 9.86, 23.329], [9.774, 1.286, 22.976], [6.628, 6.438, 19.74], [0.194, 8.165, 21.255], [6.878, 9.552, 16.107], [9.541, 4.623, 22.843], [9.196, 2.787, 15.652], [0.246, 4.881, 14.23], [4.309, 3.119, 19.126], [6.259, 2.947, 15.684], [0.203, 4.61, 21.188], [3.034, 6.49, 23.214], [7.962, 4.438, 21.659], [5.166, 1.153, 19.136], [0.538, 2.949, 23.123], [8.407, 6.315, 23.304], [6.694, 9.894, 21.603], [3.417, 3.536, 16.014], [1.224, 6.371, 19.466], [5.406, 4.777, 21.208], [2.688, 10.014, 17.522], [5.502, 1.233, 21.367], [4.933, 8.157, 19.165], [4.177, 8.172, 22.724], [1.867, 2.945, 21.597], [7.866, 9.869, 18.066], [2.69, 8.199, 21.31], [1.579, 9.895, 21.68], [6.854, 1.423, 18.092], [4.229, 0.986, 22.977], [0.004, 1.091, 19.066], [9.212, 4.876, 17.4], [9.599, 7.965, 22.881], [0.347, 6.375, 23.185], [5.321, 6.142, 17.185], [2.768, 4.737, 21.369], [5.673, 2.883, 12.751], [5.755, 1.676, 23.985], [7.921, 6.327, 18.031], [9.269, 9.993, 19.524], [8.625, 2.895, 23.685], [6.903, 6.264, 21.786], [0.034, 4.675, 19.01], [8.013, 0.805, 22.255], [9.275, 0.715, 17.285], [4.297, 4.873, 22.878], [8.025, 2.98, 17.319], [2.501, 10.175, 15.351], [1.338, 9.871, 19.451], [9.102, 8.167, 17.691], [3.454, 2.95, 23.047], [6.482, 10.025, 19.619], [3.956, 9.956, 19.259], [1.361, 8.379, 17.339], [5.526, 6.702, 23.16], [2.707, 1.081, 21.455], [1.661, 6.399, 21.616], [0.494, 3.369, 15.428], [6.64, 8.149, 18.028], [5.986, 4.228, 23.665], [1.477, 2.913, 19.543], [2.726, 2.804, 17.802], [5.382, 8.252, 21.132], [0.102, 8.084, 19.048], [6.815, 2.743, 22.745], [4.237, 8.623, 17.092], [4.774, 5.053, 14.007], [9.792, 0.334, 11.991], [9.378, 2.802, 18.924], [7.243, 4.254, 11.796], [1.171, 1.74, 14.39], [6.88, 4.371, 18.212], [1.417, 1.221, 17.533], [8.507, 7.67, 14.176], [5.135, 7.632, 14.436], [9.725, 0.092, 15.395], [3.889, 1.643, 11.134], [3.922, 6.508, 19.348], [9.991, 1.579, 10.437], [5.766, 7.659, 16.236], [8.559, 5.785, 12.898], [1.995, 7.468, 15.624], [4.773, 3.26, 14.697], [6.232, 10.406, 14.454]]}, "structure_after_r2SCAN": {"cell_angstrom": [10.5, 10.5, 29.0], "elements": "Si Si O O Si O Si O Si Si O O O O O O Si O O Si O O Si O O O O O Si O O O O Si O O Si Si O O Si O Si Si O O Si Si O O O O O O Si O O O O O O O Si O O Si O Si Si O O Si O O O O O O Hf O Hf O O O Hf O O O O O O O Hf O O Hf O O O Hf O Hf Hf Hf Hf O Hf O Hf Hf O Hf O O O O O Hf O O Hf Hf O O Hf Hf O O O O O O O O O Hf Hf O O O Hf O Hf Hf O O Hg O Hg O O O Hg O Hg O O O Ta O Hg Ta Hg", "tags": "0101000011100001110111100100111111100110000111000101011000111001111011102221111221112111112212221111212212212112212121122121211112111222112111121111111111111111111", "positions_angstrom": [[4.026, 0.804, 5.985], [-0.012, 3.076, 10.642], [7.85, 9.579, 5.138], [7.894, 6.722, 9.588], [6.425, 9.243, 5.896], [7.815, 1.216, 8.352], [9.622, 6.257, 5.814], [5.628, 2.714, 8.632], [5.255, 7.942, 10.93], [2.821, 2.631, 10.344], [0.558, 5.887, 11.765], [0.784, 2.546, 5.294], [5.471, 4.987, 5.345], [0.204, 5.222, 5.113], [9.85, 6.064, 7.432], [5.463, 7.61, 9.345], [7.004, 2.178, 9.374], [2.069, 10.131, 9.629], [6.724, 6.075, 7.406], [6.461, 6.4, 8.923], [10.454, 4.182, 9.452], [3.619, 3.988, 10.017], [9.955, 5.098, 12.633], [9.876, 7.841, 5.467], [8.093, 5.905, 5.304], [9.881, 9.326, 13.32], [2.8, 4.302, 5.233], [1.184, 4.244, 7.306], [4.314, 6.302, 13.262], [6.462, 1.219, 10.577], [1.043, 6.509, 9.259], [2.282, 2.08, 8.928], [3.759, 1.645, 14.068], [4.774, 4.044, 8.896], [5.778, 5.11, 9.568], [3.598, 0.368, 7.518], [8.024, 10.09, 8.262], [0.641, 7.11, 10.736], [5.327, 0.094, 12.579], [4.524, 2.376, 5.828], [1.084, 0.961, 5.597], [5.212, 10.276, 5.512], [9.383, 9.387, 5.708], [8.149, 8.036, 10.482], [9.744, 3.605, 12.008], [2.258, 10.465, 12.427], [1.238, 4.073, 5.694], [2.177, 0.593, 8.307], [4.113, 4.438, 7.486], [4.041, 0.757, 17.094], [6.049, 7.687, 5.498], [4.696, 6.628, 11.717], [2.629, 0.649, 5.116], [8.185, 9.458, 9.716], [5.341, 1.433, 11.713], [6.734, 9.429, 7.498], [9.28, 9.691, 7.314], [1.032, 0.646, 7.184], [7.871, 3.378, 9.944], [1.534, 2.959, 11.236], [4.138, 9.102, 10.97], [10.432, 10.447, 5.015], [4.257, 4.004, 5.928], [1.276, 3.655, 16.88], [2.736, 6.341, 13.551], [2.583, 9.543, 11.086], [9.697, 7.892, 10.927], [0.467, 5.274, 8.326], [2.445, 0.654, 13.963], [6.827, 8.199, 11.475], [1.724, 8.18, 11.234], [6.55, 6.152, 5.811], [5.549, 9.23, 22.748], [8.015, 7.811, 21.405], [3.0, 9.354, 22.861], [9.343, 5.845, 18.949], [7.638, 6.457, 15.391], [0.277, 0.689, 20.823], [5.284, 4.519, 18.73], [10.523, 9.381, 22.904], [9.851, 0.807, 22.551], [6.686, 5.996, 19.286], [0.255, 7.668, 20.827], [7.04, 9.145, 15.698], [9.618, 4.144, 22.418], [9.093, 2.285, 15.183], [0.06, 4.948, 14.126], [4.384, 2.624, 18.813], [6.42, 2.609, 15.423], [0.276, 4.157, 20.761], [3.111, 6.011, 22.789], [8.039, 3.959, 21.234], [5.223, 0.674, 18.759], [0.615, 2.47, 22.698], [8.484, 5.836, 22.879], [6.771, 9.415, 21.178], [3.839, 3.493, 16.089], [1.296, 5.917, 19.051], [5.489, 4.315, 20.77], [2.751, 9.593, 17.185], [5.579, 0.755, 20.942], [5.054, 7.66, 18.747], [4.254, 7.693, 22.3], [1.944, 2.466, 21.172], [7.972, 9.422, 17.682], [2.767, 7.72, 20.885], [1.656, 9.417, 21.255], [6.899, 0.937, 17.7], [4.306, 0.507, 22.552], [0.071, 0.671, 18.691], [9.351, 4.354, 16.793], [9.676, 7.486, 22.456], [0.424, 5.896, 22.76], [5.591, 5.729, 16.736], [2.845, 4.258, 20.944], [5.706, 2.739, 12.621], [5.832, 1.197, 23.56], [7.974, 5.841, 17.497], [9.364, 9.518, 19.123], [8.702, 2.416, 23.26], [6.98, 5.785, 21.362], [0.113, 4.212, 18.6], [8.09, 0.326, 21.83], [9.308, 0.382, 16.959], [4.374, 4.394, 22.454], [8.05, 2.45, 16.914], [2.508, 9.962, 15.063], [1.413, 9.401, 19.065], [9.213, 7.733, 17.232], [3.53, 2.471, 22.623], [6.563, 9.539, 19.2], [4.043, 9.48, 18.87], [1.442, 7.964, 16.948], [5.603, 6.223, 22.736], [2.784, 0.602, 21.031], [1.738, 5.921, 21.191], [0.206, 3.324, 15.211], [6.774, 7.711, 17.604], [6.062, 3.75, 23.24], [1.552, 2.476, 19.141], [2.817, 2.375, 17.451], [5.454, 7.772, 20.714], [0.176, 7.622, 18.622], [6.892, 2.264, 22.32], [4.341, 8.185, 16.698], [4.934, 4.895, 13.793], [9.903, 0.213, 11.788], [9.455, 2.396, 18.566], [7.152, 4.27, 11.787], [1.211, 1.711, 14.308], [7.036, 3.915, 17.844], [1.489, 0.767, 17.225], [8.748, 7.66, 14.091], [5.108, 7.479, 14.081], [9.951, -0.111, 15.082], [3.871, 1.606, 11.023], [4.021, 6.016, 18.836], [10.013, 1.553, 10.315], [5.877, 7.31, 15.82], [8.497, 5.807, 12.603], [2.017, 7.062, 15.247], [4.9, 3.115, 14.576], [6.263, 10.162, 14.203]]}, "run_times": ["melt and quench of 2 cells with the learned potential PET-MAD, 64 runs (163 atoms): 2,090 to 4,747 s each on 4 vCPUs (AMD EPYC, Intel Xeon).", "r²SCAN relaxation, 121 runs (163 atoms): 178 to 1,068 s each on 16 vCPUs (AMD EPYC, Intel Xeon).", "HSE06 single point, 3 runs (163 atoms): 569 to 988 s each on 16 vCPUs (AMD EPYC, Intel Xeon)."]}